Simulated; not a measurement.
{"formula": "Ce2Pt2Cd", "space_group": "P4/mbm", "property": "a calculation that gave no result", "of": {"calculation": "the vibrations' shifts with pressure"}, "method": {"name": "the vibrations' shifts with pressure, for the crystal as relaxed in r²SCAN", "program": "dft"}, "notes": ["The remaining notes are on the crystal's structure and ground state.", "r²SCAN leaves the 4f electron of trivalent Ce at the Fermi level, which can make an insulator a metal. A partly filled 4f shell has several states in r²SCAN, and a calculation can end in one that is up to 0.1 eV per atom above the lowest.", "r²SCAN can give a metal moments that are too large, or that the real one lacks, and can choose the wrong order."], "caution": "The crystal's structure or ground state is in some doubt; see the notes after the results.", "structure": {"cell": {"a": 7.837, "c": 3.839}, "sites": [["Ce", "4g", 0.1709, 0.6709, 0], ["Pt", "4h", 0.3678, 0.8678, 0.5], ["Cd", "2b", 0, 0, 0.5]], "relaxed_in": "r²SCAN", "starting_structure": "a calculated one from the Materials Project"}, "ground_state": {"method": "r²SCAN", "program": "dft", "energy_above_hull_meV_per_atom": 0, "magnetic_order": "antiferromagnetic", "kind_of_order_is_decided_in_this_method": false}, "notes_on_the_results": {"notes": ["It was stopped before it finished.", "The remaining notes are on the crystal's structure and ground state.", "The magnetic order is undecided, since the lowest states are too close to rank with confidence.", "In its magnetic order, a distortion shifts atoms by up to 0.01 Å, which is averaged out in the structure that is given."]}, "run_times": {"this_calculation": ["r²SCAN relaxation in a fixed cell, 6 runs (20 atoms, 200 k-points, spin-polarised): from 5.8 min (1 step) to 9.0 min (5 steps) on 16 vCPUs (AMD EPYC), summing to 47 min.", "r²SCAN finite-difference Γ-point phonons with their ground state, unfinished (20 atoms, 200 k-points, spin-polarised): 5.0 h on 16 vCPUs (Intel Xeon).", "Together these used 93 vCPU-hours."]}}